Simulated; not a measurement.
{"formula": "RbBe2(BO3)F2", "space_group": "R32", "property": "effective masses", "method": {"name": "r²SCAN without spin–orbit coupling or phonons, as the bare bands' conductivity masses, averaged over each edge's carriers at 300 K", "program": "The DFT code and BoltzTraP2 26.3.1", "known_error": "We have no test on bands as narrow as its holes', whose masses depend strongly on the functional, and whose real carriers often hop as small polarons, while in our tests the electrons' masses of 12 semiconductors were 8% off HSE06's."}, "notes": ["A carrier's mass is the harmonic mean over directions.", "The distance to the next band is the least at one k-point, among the states within 0.1 eV of the edge.", "Values are capped at 50 mₑ. A heavier mass is only rough, and the interpolation's noise can make it far too light.", "Coordinates of k are in the reciprocal axes of the conventional cell.", "The remaining notes are on the crystal's structure and ground state.", "The gap in r²SCAN is typically 20 to 30% too narrow, by our tests."], "values": {"electron_mass_mₑ": 0.56, "electron_masses_by_direction_mₑ": {"in the ab plane": 0.61, "along c": 0.48}, "electron_density_of_states_mass_mₑ": 0.55, "effective_density_of_conduction_states_at_300_K_per_cm3": 1e+19, "conduction_bottom_at": "Γ", "distance_to_the_next_conduction_band_eV": 1.97, "hole_mass_mₑ": 3.6, "hole_masses_by_direction_mₑ": {"in the ab plane": 2.4, "along c": "over 50"}, "hole_density_of_states_mass_mₑ": 7.3, "effective_density_of_valence_states_at_300_K_per_cm3": 5e+20, "valence_top_at": "near k = (0, 0, 1)", "distance_to_the_next_valence_band_eV": 0.0}, "structure": {"cell": {"a": 4.442, "c": 19.744}, "sites": [["Rb", "3a", 0, 0, 0], ["Be", "6c", 0, 0, 0.1952], ["B", "3b", 0, 0, 0.5], ["O", "9e", 0.3087, 0, 0.5], ["F", "6c", 0, 0, 0.2725]], "relaxed_in": "r²SCAN", "starting_structure": "a measured one from the Crystallography Open Database"}, "ground_state": {"method": "r²SCAN", "program": "dft", "energy_above_hull_meV_per_atom": 0, "magnetic_order": "none"}, "notes_on_the_results": {"notes": ["Holes, whose edge lies at a point near k = (0, 0, 1): 2.39 mₑ in the ab plane and 210 along c, with a harmonic mean of 3.56. Their density-of-states mass, with all bands and valleys, is 7.33 mₑ. At the edge's own wavevector, the next band lies 0.01 eV lower. Among the states within 0.1 eV of the edge, that vertical distance falls to zero."]}, "run_times": {"this_property": ["r²SCAN single point with band energies, 4 runs (9 atoms, 108 k-points): from 5 s (bands at 1 k-point) to 10 s (bands at 69 k-points) on 4 vCPUs, summing to 34 s.", "r²SCAN single point with band energies, 2 runs (9 atoms, 108 k-points, bands at 320 k-points): 7 to 8 s each on 16 vCPUs (AMD EPYC).", "BoltzTraP2, band interpolation and Boltzmann transport (9 atoms, 3 bands, 185 irreducible k-points): 5 s on 4 vCPUs (AMD EPYC).", "Together these used 6.6 vCPU-minutes."]}}